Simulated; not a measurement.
{"formula": "Ba2ScPuO6", "space_group": "Fm-3m", "property": "magnetic ground state among collinear orders", "method": {"name": "r²SCAN+U (U = 1 eV on Pu)", "program": "dft", "known_error": "Our tests don't give its error for the magnetic order of a compound of Np or Pu, and it can choose the wrong order, or give one to a crystal that really has none."}, "notes": ["The moments are spins alone, and a site's is that within a sphere whose radius is about 0.4 of its atom's shortest bond.", "The values with spin–orbit coupling rest on a further run, with no atom moved and the spins started along c. All the others leave it out. A small change in an actinide's spin doesn't show that the coupling matters little.", "The moments on plutonium are the spins alone, without the orbital moment, which opposes the spin and is usually as large or larger. The real moments on plutonium, and their order, may be quite different, or they may vanish."], "caution": "Some of these results are doubtful; see the notes after them.", "values": {"magnetic_order": "antiferromagnetic", "kind_of_order_is_decided_in_this_method": true, "net_moment_μB_per_formula_unit": 0.0, "site_moments_μB": {"Pu": [2.74, -2.74]}, "with_spin_orbit": {"sizes_of_spin_moments_μB": {"Pu": 2.56}}, "without_it_on_the_same_k_points": {"sizes_of_spin_moments_μB": {"Pu": 2.74}}, "list_of_orders": [{"order": "the ground state's order (spins opposed in half of the Pu–Pu pairs at 5.99 Å)", "energy_meV_per_magnetic_atom": -1.9}, {"order": "spins opposed in 2/3 of the Pu–Pu pairs at 5.99 Å", "energy_meV_per_magnetic_atom": -0.7}, {"order": "parallel spins", "energy_meV_per_magnetic_atom": 0}, {"order": "no moments", "energy_meV_per_magnetic_atom": 2308}]}, "structure": {"cell": {"a": 8.475}, "sites": [["Ba", "8c", 0.25, 0.25, 0.25], ["Sc", "4a", 0, 0, 0], ["Pu", "4b", 0.5, 0.5, 0.5], ["O", "24e", 0.2485, 0, 0]], "relaxed_in": "r²SCAN+U (U = 1 eV on Pu)", "starting_structure": "a calculated one from the Alexandria database"}, "ground_state": {"method": "r²SCAN+U", "program": "dft", "energy_above_hull_meV_per_atom": 0}, "notes_on_the_results": {"notes": ["By their coarse meshes of k-points, the list's energies can be several meV off.", "Spins are opposed in half of the Pu–Pu pairs at 5.99 Å and in all at 8.47 Å. The spins form alternating (111) layers, 4.9 Å apart.", "This is the lowest state found from four collinear starts. The list's distances and energies, per Pu, are from rougher runs with fewer k-points, on the structure relaxed from parallel spins. With the full k-points, and relaxed only where that promised a gain, this state lies 2.0 meV per Pu below parallel spins. Relaxing this order promised next to no gain, so its structure is the one to which the parallel start relaxed. In the list, the state at +2308 is a metal.", "The electrons with a U may settle in several states, and this is the lowest that a search found in this cell. A run that starts from free atoms' orbitals, with high parallel spins, ends instead in a metal. That lies 61 meV per atom above the lowest state that a search of the orbitals finds, with both on a starting guess that a learned potential had relaxed and DFT hadn't."]}}